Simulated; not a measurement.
{"formula": "Hf5P6", "space_group": "C2/m", "property": "plasma frequency and Fermi velocity", "method": {"name": "r²SCAN", "program": "The DFT code and BoltzTraP2 26.3.1", "known_error": "In our tests on 28 metals, its plasma frequencies missed the measured ones by 13% in the median and were mostly too high, most of all in the magnets Fe and FeSn, at 1.7 and 2.6 times the measured."}, "notes": ["BoltzTraP2 interpolated the bands from 6166 irreducible k-points. The sums over the Fermi surface are at 300 K, without spin–orbit coupling. The plasma frequency is Drude's, unscreened. All electrons are taken to have one mean free path λ, which isn't calculated. Correlations that make electrons heavier are left out."], "structure": {"cell": {"a": 6.372, "b": 11.036, "c": 6.376, "beta": 109.47}, "sites": [["Hf", "2a", 0, 0, 0], ["Hf", "4g", 0, 0.3346, 0], ["Hf", "4h", 0, 0.1661, 0.5], ["P", "4i", 0.2543, 0, 0.7452], ["P", "8j", 0.2463, 0.3361, 0.7465]], "relaxed_in": "r²SCAN", "starting_structure": "a calculated one from the Alexandria database"}, "values": {"plasma_frequency_eV": 4.52, "rms_fermi_velocity_1e5_m_per_s": 7.23, "resistivity_times_mean_free_path_1e-16_ohm_m2": 17.9, "lowest_plasma_frequency_eV": 4.26, "highest_plasma_frequency_eV": 4.7, "resistivity_times_mean_free_path_along_best_axis_1e-16_ohm_m2": 16.6, "resistivity_times_mean_free_path_along_worst_axis_1e-16_ohm_m2": 20.3}, "ground_state": {"method": "r²SCAN", "program": "dft", "energy_above_hull_meV_per_atom": 25, "magnetic_order": "none"}, "notes_on_the_results": {"notes": ["The plasma frequency is 4.70 eV at 6° from [101], 4.59 at 6° from [10−1] and 4.26 along b, with a root mean square of 4.52. On their own k-mesh, these sums have 0.29 states per eV and atom at the Fermi level.", "The resistivity times λ is 16.6 × 10⁻¹⁶ Ω m² at 7° from the normal to the bc plane, 17.3 at 7° from c and 20.3 along b, with a harmonic mean of 17.9."]}, "run_times": {"this_property": ["r²SCAN single point with band energies, 13 runs (11 atoms, 6×6×6 k-mesh): from 8 s (bands at 109 k-points) to 46 s (bands at 1,541 k-points) on 16 vCPUs (AMD EPYC), summing to 6.5 min.", "BoltzTraP2, band interpolation and Boltzmann transport, 4 runs (11 atoms, 6 bands): from 6 s (109 irreducible k-points) to 27 s (2,114 irreducible k-points) on 4 vCPUs (AMD EPYC), summing to 46 s.", "BoltzTraP2, band interpolation and Boltzmann transport (11 atoms, 6 bands, 6,166 irreducible k-points): 94 s on 32 vCPUs (AMD EPYC).", "Together these used 2.6 vCPU-hours."]}}